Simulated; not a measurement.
{"formula": "ZrIrPdZn", "space_group": "I-4m2", "property": "Mössbauer parameters", "of": {"nucleus": "193Ir"}, "method": {"name": "r²SCAN", "program": "dft", "known_error": "These runs use's own PAW data, which differ from the ground state's."}, "notes": ["Spin–orbit coupling is left out, which can move the gradients at and beside Ir. In our tests it moved some heavy elements' by next to nothing, and Bi's in Bi₂Se₃ by over half."], "structure": {"cell": {"a": 4.175, "c": 7.272}, "sites": [["Zr", "2a", 0, 0, 0], ["Ir", "2c", 0, 0.5, 0.25], ["Pd", "2d", 0, 0.5, 0.75], ["Zn", "2b", 0, 0, 0.5]], "relaxed_in": "r²SCAN", "starting_structure": "a calculated one from the Alexandria database"}, "values": {"sites": {"Ir": {"isomer_shift_mm_per_s": 0.52, "quadrupole_splitting_mm_per_s": 0.45, "Vzz_1e21_V_per_m2": 2.89, "asymmetry": 0, "Vzz_axis": "along c"}}}, "ground_state": {"method": "r²SCAN", "program": "dft", "energy_above_hull_meV_per_atom": 50, "magnetic_order": "none"}, "notes_on_the_results": {"notes": ["The parameters are for atoms at rest. Velocities are for the γ ray of 73 keV. The splitting has the sign of eQVzz, for the ground level's tabulated quadrupole moment Q of +751 mb (Stone, IAEA, INDC(NDS)-0833, 2021).", "By Löwdin's projections in the DFT code, Ir's d orbitals hold 8.21 electrons, and dxy + dx²−y² − (dxz + dyz)/2 − dz² is +0.01, with z along the axis of Vzz. These counts move charge from anions to cations, so they compare only between sites with like neighbours, and to about 0.03 electron. A positive imbalance makes Vzz more positive, but uneven p orbitals, which aren't counted, often outweigh it.", "The isomer shift is against Ir metal, from the density at the nucleus by a straight line that is fitted to the measured shifts of 7 sites. So few sites make the known error itself unsure, and five of them are complex ions, which we calculated in salts of our own choice."]}, "run_times": {"this_property": ["r²SCAN single point with electric field gradients (4 atoms, 16,000 k-points): 2.6 min on 4 vCPUs (Intel Xeon).", "r²SCAN single point with electric field gradients on a coarser k-mesh as a check (4 atoms, 6,400 k-points): 53 s on 4 vCPUs (Intel Xeon).", "r²SCAN single point (4 atoms, 3,456 k-points): 34 s on 4 vCPUs (AMD EPYC).", "Together these used 16 vCPU-minutes."]}}